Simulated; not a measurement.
{"formula": "Ni2Cu13", "space_group": "P-1", "property": "orbital make-up of the electronic states", "method": {"name": "r²SCAN, with Löwdin's projections of the states", "program": "our DFT code", "known_error": "In our tests on 61 crystals, our DFT code and VASP agreed within 0.05 eV on a centre and 1 point on a share nine times in ten, but another choice of orbitals often changes a share by 10 to 60% of itself, and typically moves a centre by 0.1 eV, or by 0.3 for an early metal's d and 0.7 for a metal's p."}, "notes": ["Our DFT code projects the states on free atoms' orbitals, made orthogonal by Löwdin's method, and our own script averages over energy, so counts and shares are approximate.", "A shell's centre is the mean energy of the middle 80% of its filled states, over all its element's atoms, and its marks are the means around their 10% and 90% points. Its count includes its share of the bonds, so a formally empty shell has one too.", "Energies are from the Fermi level, and states are counted down to −12 eV. A shell may have gaps between its marks, so its centre is a mean and needn't be a level. Weight in a distant band can pull a mark far out, and the centre too.", "Densities of states are of both spins, and are converged to about 5%, except beside narrow peaks and in dips. Those at the Fermi level are averaged over about 0.1 eV, so beside a steep edge they take in its tail."], "caution": "Some of these results are doubtful; see the notes after them.", "structure": {"cell": {"a": 4.356, "b": 5.624, "c": 7.56, "alpha": 72.65, "beta": 73.14, "gamma": 82.44}, "sites": [["Ni", "2i", 0.1317, 0.803, 0.4672], ["Cu", "1a", 0, 0, 0], ["Cu", "2i", 0.0646, 0.402, 0.7305], ["Cu", "2i", 0.1998, 0.1983, 0.2021], ["Cu", "2i", 0.2663, 0.5997, 0.9333], ["Cu", "2i", 0.3318, 0.001, 0.6649], ["Cu", "2i", 0.4001, 0.4, 0.4015], ["Cu", "2i", 0.4663, 0.8, 0.1354]], "relaxed_in": "r²SCAN", "starting_structure": "a calculated one from the Alexandria database"}, "values": {"filled_shells": {"Ni 3d": {"electrons_per_atom": 9.0, "centre_eV": -1.46, "lower_mark_eV": -3.7, "upper_mark_eV": -0.5}, "Cu 3d": {"electrons_per_atom": 9.8, "centre_eV": -3.04, "lower_mark_eV": -4.6, "upper_mark_eV": -1.7}}, "states_at_the_fermi_level_per_eV_per_atom": 0.37, "mean_states_per_eV_per_atom_in_ranges_from_the_fermi_level": {"−1.5 to 0 eV": 0.98, "−0.3 to 0 eV": 0.39, "0 to 0.3 eV": 0.36, "0 to 1.5 eV": 0.3}, "shares_at_the_fermi_level_percent": {"Ni 3d": 31, "Cu 3d": 25, "the rest": 45}, "states_at_the_fermi_level_per_eV_per_atom_of_its_element": {"Ni 3d": 0.85, "Cu 3d": 0.11}}, "ground_state": {"method": "r²SCAN", "program": "our DFT code", "energy_above_hull_meV_per_atom": 12, "magnetic_order": "none"}, "notes_on_the_results": {"notes": ["Within 1.5 eV of the Fermi level the density of states, per eV and atom and averaged over about 0.1 eV, is highest (1.47) at −0.90 eV. Within 1.5 eV of the Fermi level it is lowest (0.26) at the upper end of that range.", "The rest of the states lies in shells that aren't named, such as most elements' outer s, or in no orbital, as between the atoms. At the Fermi level it is so large that the named shells are a poor description. Most metals' empty p shells aren't projected on, so their neighbours' counts and shares take in part of that weight."]}, "run_times": {"this_property": ["Our DFT code, r²SCAN single point with density of states (15 atoms, 315 k-points, 1,920-point k-mesh for the density of states): 87 s on 16 vCPUs (AMD EPYC)."]}}